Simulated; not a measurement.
{"formula": "La2AuIn8", "space_group": "P4/mmm", "property": "Bader charges", "method": {"name": "r²SCAN, with Bader's analysis of the density", "program": "our DFT code", "known_error": "In our tests on over 100 crystals, our DFT code's and VASP's mean charges of an element differed by 0.01 e in the median, and by about 0.3 e at most, in perchlorates, where our DFT code's match a calculation with all the electrons."}, "notes": ["Sites are numbered by element in the order of the structure's list, and are given only where an element's atoms differ by 0.05 e or more.", "A Bader charge is not an oxidation state: in a salt it's usually smaller, and in an alloy it also counts how the atoms share the space.", "Our own script averages the atoms' charges, and gives any maximum of the density on a bond between two like atoms of a non-metal or metalloid to those atoms.", "Electrons between the atoms, as in an electride, count as an atom's unless the density has a maximum there.", "The values leave out spin–orbit coupling."], "values": {"mean_charges_e": {"La": 1.24, "Au": -1.09, "In": -0.17}, "charges_of_unlike_sites_e": {"In1": -0.42, "In2": -0.37, "In3": 0.05}, "mean_basin_volumes_Å3": {"La": 23.6, "Au": 25.8, "In": 26.9}}, "structure": {"cell": {"a": 4.822, "c": 12.379}, "sites": [["La", "2g", 0, 0, 0.3096], ["Au", "1a", 0, 0, 0], ["In", "2e", 0, 0.5, 0.5], ["In", "2h", 0.5, 0.5, 0.3072], ["In", "4i", 0, 0.5, 0.1261]], "relaxed_in": "r²SCAN", "starting_structure": "a calculated one from the Alexandria database"}, "ground_state": {"method": "r²SCAN", "program": "our DFT code", "energy_above_hull_meV_per_atom": 20, "magnetic_order": "none"}, "run_times": {"this_property": ["Our DFT code, r²SCAN single point with Bader charges (11 atoms, 300 k-points): 29 s on 4 vCPUs (AMD EPYC)."]}}